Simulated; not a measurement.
{"material": "ZrN on 4H-SiC(0001)", "family": "contacts to silicon carbide", "design": {"semiconductor": "4H-SiC", "face": "(0001)", "contact": "ZrN"}, "name": "ZrN on 4H-SiC(0001)", "semiconductor": "4H-SiC", "semiconductor_face": "(0001)", "contact": "ZrN", "contact_structure": "rock salt", "contact_space_group": "Fm-3m", "spin": "none, so any magnetic order is left out", "terminating_element": null, "segregated_element": null, "method": "Periodic cells of alternating semiconductor and contact, each with two interfaces and its own orientation of the contact, which takes the strain. The learned potential PET-MAD chose each cell's endings and arrangement. Our DFT code then relaxed all but the semiconductor's middle in r²SCAN (PAW, 480 eV). A barrier joins r²SCAN's Fermi level to the bulk's HSE06 band edges through the electrostatic potential in that middle, with spin–orbit coupling in the valence edge. It is the named face's, and the interface energy is the mean of that face's and the opposite one's. The interface energy is against the bulk semiconductor and the strained contact, whose strain energy is the learned potential's, at the chemical potentials given, and against the pure element for any added atoms. A relaxation has settled once its forces are under 0.12 eV/Å and the next step promises under 0.03 eV, or once they are under 0.35 eV/Å and two steps have gained under 0.03 eV.", "check_against_measurements": {"summary": "This method failed its comparison with measurements on such contacts. Against 8 published barriers of cleanly laid or reacted contacts on bare 6H-SiC, it was 0.39 eV off (root mean square), and 0.18 eV too high on average. Seven more, on oxygen-covered 3C-SiC, were 0.71 eV too low. Over all 15, the difference between two contacts was 0.51 eV off, which is worse than the 0.41 eV of predicting none, and had the right sign in only 12 of 23 pairs that differ by 0.2 eV or more. Most compounds, and interface energies, are unchecked. The calculated gaps are 0.11 to 0.14 eV under the measured ones in Hara's thesis (Kyoto University). So these values are this method's, and aren't known to be a real contact's.", "properties": {}}, "notes": ["with one cell, the barrier is that of the arrangement found, and another search could give a different one", "on this polar face the barrier is rough, as the potential's slope in the semiconductor's middle is followed in a straight line to the face", "every interface is clean and at 0 K; the search lets the outer 3 to 4 Å of each crystal mix, which for a reactive metal can take up most or all of the contact, as that may be only 11 Å thick", "the search is short and can miss the lowest arrangement, and the barriers have no image lowering or band bending", "the k-mesh is shifted to leave out the zone's centre, so states at a band's very edge aren't sampled; a negative barrier means that the Fermi level lies in the band, and its size is rough", "VASP supplied the band edges' small steps from the k-mesh to the true extrema, and the spin–orbit shift", "the search could add or remove outer atoms, so the element that meets the contact needn't be the one that usually ends this face"], "electron_barrier_eV": 1.77, "hole_barrier_eV": 1.37, "hse06_band_gap_eV": 3.14, "interface_energy_J_per_m2": 1.11, "values_are": "means over the cells", "cells_without_a_result": 0, "barrier_standard_error_eV": 0.27, "barrier_standard_error_is": "from the 0.27 eV by which such a contact's cells usually scatter", "chemical_potentials_against_the_elements_eV": {"Si": -0.36, "C": -0.36, "Zr": -1.94, "N": -1.94}, "cells": [{"contact_face": "(111)", "contact_strains_percent": [-5.1, -5.1], "area_angstrom2": 24.6, "formula": "C27N15Si27Zr15", "electron_barrier_eV": 1.77, "hole_barrier_eV": 1.37, "interface_energy_J_per_m2": 1.11, "rough_electron_barrier_at_the_opposite_face_eV": 0.69, "k_mesh": [6, 6, 1], "largest_force_eV_per_angstrom": 0.099, "relaxation_settled": true, "thickest_mixed_layer_angstrom": 0.0, "contact_atoms": 30, "contact_atoms_over_3.6_angstrom_from_the_semiconductors": 21, "structure_from_the_learned_potential": {"lattice_angstrom": [[0.0, 5.327, 0.0], [-4.614, -2.664, 0.0], [1.537, 0.892, 36.67]], "species": ["Zr", "Zr", "Zr", "N", "N", "N", "Zr", "Zr", "Zr", "C", "C", "C", "Si", "Si", "Si", "C", "C", "C", "Si", "Si", "Si", "C", "C", "C", "Si", "Si", "Si", "C", "C", "C", "Si", "Si", "Si", "C", "C", "C", "Si", "Si", "Si", "C", "C", "C", "Si", "Si", "Si", "C", "C", "C", "Si", "Si", "Si", "C", "C", "C", "Si", "Si", "Si", "C", "C", "C", "Si", "Si", "Si", "N", "N", "N", "Zr", "Zr", "Zr", "N", "N", "N", "Zr", "Zr", "Zr", "N", "N", "N", "Zr", "Zr", "Zr", "N", "N", "N"], "cartesian_positions_angstrom": [[-3.076, -0.002, -14.937], [-1.538, 2.661, -14.937], [-4.614, 2.661, -14.937], [-1.537, 4.436, -13.572], [-4.612, -0.892, -13.572], [-3.075, 1.772, -13.572], [-4.615, 0.885, -12.22], [-1.539, 0.885, -12.22], [-3.077, 3.549, -12.22], [-3.077, -0.002, -10.41], [-1.54, 2.662, -10.41], [-4.615, 2.662, -10.41], [-3.077, 1.774, -9.751], [-4.615, -0.89, -9.751], [-1.539, -0.89, -9.751], [-3.076, 1.774, -7.876], [-4.614, -0.889, -7.876], [-1.538, 4.437, -7.876], [-3.076, 3.55, -7.236], [-4.614, 0.886, -7.235], [-1.538, 0.886, -7.235], [-1.537, 0.887, -5.354], [-3.075, -1.777, -5.355], [-4.613, 0.887, -5.354], [-4.613, -0.889, -4.719], [-1.537, 4.439, -4.719], [-3.075, 1.775, -4.719], [-4.614, -0.888, -2.836], [-1.538, 4.44, -2.836], [-3.076, 1.776, -2.836], [-3.076, 0.0, -2.205], [0.0, 0.0, -2.205], [-1.538, 2.664, -2.205], [-3.076, 0.0, -0.312], [0.0, 0.0, -0.312], [-1.538, 2.664, -0.312], [-4.614, -0.888, 0.312], [-1.538, 4.44, 0.312], [-3.076, 1.776, 0.312], [-4.614, -0.888, 2.199], [-1.538, 4.44, 2.199], [-3.076, 1.776, 2.199], [-1.538, 0.888, 2.83], [-3.076, -1.776, 2.83], [-4.614, 0.888, 2.83], [-1.538, 0.892, 4.725], [-3.075, -1.773, 4.725], [-4.614, 0.89, 4.725], [-4.613, -0.885, 5.35], [-1.538, 4.443, 5.349], [-3.076, 1.779, 5.35], [-1.538, 4.439, 7.239], [-4.612, -0.888, 7.24], [-3.076, 1.776, 7.24], [-4.614, 2.664, 7.871], [-1.537, 2.664, 7.87], [-3.075, 0.0, 7.871], [-1.537, 2.666, 9.765], [-3.075, 0.003, 9.766], [-4.613, 2.667, 9.766], [-4.613, -0.885, 10.39], [-3.075, 1.779, 10.389], [-1.537, 4.442, 10.389], [-4.61, -0.883, 12.124], [-1.534, 4.445, 12.124], [-3.072, 1.781, 12.124], [-3.074, 3.556, 13.351], [-4.612, 0.892, 13.351], [-1.536, 0.892, 13.351], [-4.611, 2.667, 14.732], [-1.535, 2.667, 14.732], [-3.073, 0.003, 14.732], [-3.074, 1.778, 16.141], [-4.612, -0.886, 16.141], [-1.536, 4.442, 16.141], [-1.536, 0.89, 17.544], [-3.074, 3.554, 17.544], [-4.612, 0.89, 17.544], [-4.613, 2.666, 18.923], [-1.537, 2.666, 18.923], [-3.075, 0.002, 18.923], [-3.074, 1.778, 20.325], [-4.612, -0.886, 20.325], [-1.537, 4.441, 20.325]]}, "structure_relaxed_in_r2scan": {"lattice_angstrom": [[0.0, 5.327, 0.0], [-4.614, -2.664, 0.0], [1.547, 0.885, 36.604]], "species": ["Zr", "Zr", "Zr", "N", "N", "N", "Zr", "Zr", "Zr", "C", "C", "C", "Si", "Si", "Si", "C", "C", "C", "Si", "Si", "Si", "C", "C", "C", "Si", "Si", "Si", "C", "C", "C", "Si", "Si", "Si", "C", "C", "C", "Si", "Si", "Si", "C", "C", "C", "Si", "Si", "Si", "C", "C", "C", "Si", "Si", "Si", "C", "C", "C", "Si", "Si", "Si", "C", "C", "C", "Si", "Si", "Si", "N", "N", "N", "Zr", "Zr", "Zr", "N", "N", "N", "Zr", "Zr", "Zr", "N", "N", "N", "Zr", "Zr", "Zr", "N", "N", "N"], "cartesian_positions_angstrom": [[-3.082, 0.001, -14.955], [-1.544, 2.665, -14.955], [-4.62, 2.665, -14.955], [-1.538, 4.437, -13.621], [-4.614, -0.89, -13.621], [-3.076, 1.774, -13.621], [-4.608, 0.883, -12.23], [-1.533, 0.883, -12.23], [-3.07, 3.546, -12.23], [-3.075, -0.003, -10.407], [-1.537, 2.661, -10.407], [-4.613, 2.662, -10.407], [-3.076, 1.773, -9.763], [-4.613, -0.89, -9.763], [-1.537, -0.89, -9.763], [-3.078, 1.774, -7.872], [-4.615, -0.89, -7.872], [-1.539, 4.438, -7.872], [-3.077, 3.55, -7.241], [-4.615, 0.886, -7.24], [-1.539, 0.887, -7.241], [-1.539, 0.888, -5.349], [-3.077, -1.776, -5.349], [-4.614, 0.888, -5.348], [-4.614, -0.888, -4.722], [-1.539, 4.44, -4.722], [-3.076, 1.776, -4.722], [-4.614, -0.888, -2.836], [-1.538, 4.44, -2.836], [-3.076, 1.776, -2.836], [-3.076, 0.0, -2.205], [0.0, 0.0, -2.205], [-1.538, 2.664, -2.205], [-3.076, 0.0, -0.312], [0.0, 0.0, -0.312], [-1.538, 2.664, -0.312], [-4.614, -0.888, 0.312], [-1.538, 4.44, 0.312], [-3.076, 1.776, 0.312], [-4.614, -0.888, 2.199], [-1.538, 4.44, 2.199], [-3.076, 1.776, 2.199], [-1.538, 0.888, 2.83], [-3.076, -1.776, 2.83], [-4.614, 0.888, 2.83], [-1.538, 0.888, 4.721], [-3.076, -1.776, 4.721], [-4.614, 0.888, 4.721], [-4.614, -0.888, 5.355], [-1.538, 4.44, 5.355], [-3.076, 1.776, 5.355], [-1.539, 4.441, 7.238], [-4.614, -0.887, 7.239], [-3.076, 1.777, 7.239], [-4.615, 2.664, 7.88], [-1.538, 2.665, 7.88], [-3.077, 0.001, 7.88], [-1.54, 2.665, 9.77], [-3.078, 0.002, 9.771], [-4.616, 2.665, 9.771], [-4.616, -0.886, 10.396], [-3.078, 1.778, 10.396], [-1.54, 4.441, 10.396], [-4.617, -0.886, 12.135], [-1.541, 4.442, 12.135], [-3.079, 1.778, 12.135], [-3.072, 3.55, 13.36], [-4.61, 0.886, 13.36], [-1.534, 0.886, 13.36], [-4.613, 2.664, 14.715], [-1.537, 2.664, 14.715], [-3.075, 0.0, 14.715], [-3.078, 1.778, 16.117], [-4.616, -0.886, 16.117], [-1.54, 4.441, 16.117], [-1.536, 0.887, 17.504], [-3.073, 3.551, 17.504], [-4.611, 0.887, 17.504], [-4.606, 2.66, 18.878], [-1.53, 2.66, 18.878], [-3.068, -0.004, 18.878], [-3.069, 1.772, 20.276], [-4.607, -0.891, 20.276], [-1.531, 4.436, 20.276]]}}], "run_times": ["structure search with the learned potential PET-MAD, 2 runs (84 to 193 atoms): 614 to 1,037 s each on 16 vCPUs (AMD EPYC).", "r²SCAN relaxation in our DFT code (84 atoms): 50 s on 16 vCPUs (AMD EPYC).", "r²SCAN single point in our DFT code (84 atoms): 113 s on 16 vCPUs (AMD EPYC)."]}